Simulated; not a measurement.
{"formula": "Ca3Ac2PuN6", "space_group": "C2/m", "property": "magnetic ground state among collinear orders", "method": {"name": "r²SCAN", "program": "dft", "known_error": "On compounds of Ce, Yb and the actinides in our tests, it told rightly whether a magnet has a net moment or is an antiferromagnet in 29 of 41, and gave moments to 30 of 43 that have no magnetic order."}, "notes": ["The moments are spins alone, and a site's is that within a sphere whose radius is about 0.4 of its atom's shortest bond.", "A label such as N1 counts that element's sites, in the structure's order.", "The values with spin–orbit coupling rest on a further run, with no atom moved and the spins started along c. All the others leave it out. A small change in an actinide's spin doesn't show that the coupling matters little.", "A partly filled 5f shell has several states in r²SCAN, and a calculation can end in one that is up to 0.1 eV per atom above the lowest, with another gap and another ranking of the magnetic orders.", "The moments on plutonium are the spins alone, without the orbital moment, which opposes the spin and is usually as large or larger. The real moments on plutonium, and their order, may be quite different, or they may vanish.", "r²SCAN puts the filled 5f levels of plutonium too high and the empty ones too low, so the real gap may be much wider than r²SCAN's."], "caution": "Some of these results are doubtful; see the notes after them.", "structure": {"cell": {"a": 6.342, "b": 11.267, "c": 6.156, "beta": 109.65}, "sites": [["Ca", "2a", 0, 0, 0], ["Ca", "4g", 0, 0.3568, 0], ["Ac", "4h", 0, 0.166, 0.5], ["Pu", "2d", 0, 0.5, 0.5], ["N", "4i", 0.265, 0, 0.7332], ["N", "8j", 0.2074, 0.3644, 0.7189]], "relaxed_in": "r²SCAN", "starting_structure": "a calculated one from the Alexandria database"}, "values": {"magnetic_order": "antiferromagnetic", "kind_of_order_is_decided_in_this_method": true, "net_moment_μB_per_formula_unit": 0.0, "site_moments_μB": {"Pu": [2.4, -2.4], "N1": [0.05, -0.05], "N2": [0.14, -0.14]}, "with_spin_orbit": {"sizes_of_spin_moments_μB": {"Pu": 2.17}}, "without_it_on_the_same_k_points": {"sizes_of_spin_moments_μB": {"Pu": 2.4}}, "list_of_orders": [{"order": "the ground state's order (spins opposed in all of the Pu–Pu pairs at 6.16 Å, none at 6.34 Å and none at 6.46 Å)", "energy_meV_per_magnetic_atom": -3.2}, {"order": "parallel spins", "energy_meV_per_magnetic_atom": 0}, {"order": "spins opposed in none of the Pu–Pu pairs at 6.16 Å, all at 6.34 Å and half at 6.46 Å", "energy_meV_per_magnetic_atom": 0.0}, {"order": "spins opposed in all of the Pu–Pu pairs at 6.16 Å, all at 6.34 Å and half at 6.46 Å", "energy_meV_per_magnetic_atom": 1.0}]}, "ground_state": {"method": "r²SCAN", "program": "dft", "energy_above_hull_meV_per_atom": 74}, "notes_on_the_results": {"notes": ["By their coarse meshes of k-points, the list's energies can be several meV off.", "Spins are opposed in all of the Pu–Pu pairs at 6.16 Å and in none at 6.34 Å. The spins form alternating (001) layers, 5.8 Å apart. With its spins parallel, the net moment is 2.00 μB per formula unit, which counts the spin outside the spheres too.", "This is the lowest state found from seven collinear starts. The list's distances and energies, per Pu, are from rougher runs with fewer k-points, on the structure relaxed from parallel spins. With the full k-points, and relaxed only where that promised a gain, this state lies 3.2 meV per Pu below parallel spins. Relaxing this order promised next to no gain, so its structure is the one to which the parallel start relaxed. The list leaves out further states, from +5.7 up."]}}